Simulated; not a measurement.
{"film": "amorphous In–Ga–Zn oxide (In:Ga:Zn = 2:1:2)", "defect": "an oxygen vacancy", "method": "Plane-wave PAW DFT in VASP 6.6.1, with the potentials In_d, Ga_d_GW, Zn, O and H, at 450 eV, in a periodic amorphous cell of about 72 metal atoms, made self-consistent at the one k-point (¼, ¼, ¼). Each run begins with a rough one in PBEsol, which in a charged cell gives a BRMIX warning, as it starts from neutral atoms. Every run is a single point at a structure that r²SCAN relaxed in our DFT code, in a cell that a learned potential had quenched. A defect's structure is a minimum from a search about one site. It needn't be the lowest there, nor its charge the stable one. The cell has one defect for about 100 O, and a uniform background cancels any charge. Its O are matched to the perfect film's by the least movement, which also names any vacant site, and a distance from the defect is from the nearest of that site and its H. r²SCAN and LAK are meta-GGAs, and HSE06 is a screened hybrid. A shift is a core electron's binding energy, as XPS sees it, less its element's mean in the perfect cell. An initial-state shift has no hole, and is that of the depth of r²SCAN's 1s level, for the metals too. A shift with the hole comes from the cost in total energy of taking an electron from one atom's O 1s, In 3d, Ga 2p or Zn 2p shell and out of the cell, while the valence electrons relax, without spin, and the atoms and the other core electrons are held. That cost less the 1s level's depth is set against its mean over eight O, or two atoms of that metal, drawn at random from the perfect cell, and the difference is added to the initial-state shift. A defect's cell is aligned with the perfect one on the levels of the half of the atoms that lie furthest from the defect. The atoms described are any hydroxyl's O, the nearest metal to any H on metal and, where electrons are trapped, the nearby metal or pair of metals whose spheres gain most s electrons in r²SCAN. Beside an H, those must also match the metals that hold the electrons in our DFT code. If that leaves no O or no metal, the most changed one is added, which is that within 4 Å whose 1s level the defect moves most, up or down. In, Ga and Zn count as bonded to O within 2.65, 2.35 and 2.5 Å, and to H within 2.45, 2.2 and 2.25, and H to O within 1.3.", "film's_making": "The film is modelled by 7 cubic, periodic and stoichiometric cells of 161 atoms, with no surface and no hydrogen of their own. A learned potential cooled each from a melt, at 10 K/ps from 1,900 to 700 K, at no pressure. 1 more of this film's cells was dropped for beginning to crystallise. r²SCAN relaxed the cells to zero pressure, though a cube keeps a shear stress of about 1 GPa, and aged them: it put a vacancy (neutral, and +2) or a proton at each O, or a hydride beside each metal atom, relaxed, undid that and relaxed again, and kept any form that was over 0.04 eV lower with no O–O or metal–metal bond. A wider search can still find lower ones. A sputtered or ALD film isn't made so, and its structure may differ.", "known_errors": "An initial-state shift can have the wrong sign beside a defect: in our first 450 or so defects, r²SCAN's hole added 0.4 to 1.0 eV at a hydroxyl, and took 0.3 to 1.0 eV from a metal with trapped electrons, 0.2 ± 0.1 from a hydride's metal and 0.1 ± 0.2 from an O beside a vacancy. Beside a charged defect that was alone, with no free carriers, the shifts would be roughly 0.2 eV higher for each positive charge and lower for each negative one, which can be 100% of them, and that isn't added. The few drawn atoms leave the zero of the shifts with a hole unsure by about 0.04 eV, or 8% of a shift of 0.5 eV. In five defects' cells, a cutoff of 600 eV or four k-points moved r²SCAN's shifts by at most 0.01 eV, or 2% of their mean size. Between gases, such shifts were within about 5% of those of PySCF with all electrons, though each metal had only two or three gases. No larger cell was tried, and no second code has repeated a film.", "lab_check": "Against hydroxyls' measured O 1s shifts in eight crystalline hydroxides and oxyhydroxides, r²SCAN's were 14% (0.16 eV) off on average, mostly too small, which passes our bar of 25%. LAK's and HSE06's were 12% off. In amorphous InGaZnO₄, ZnGa₂O₄ and ZnAl₂O₄, seven separations of O 1s from a metal's line, less the same in that metal's own oxide, were 92% (0.23 eV) off in r²SCAN, which misses that bar, though the sources themselves scatter by 0.1 to 0.3 eV. The shifts of metal–metal bonds in GaSe and InSe had the right sign and were 33% too small, but are too few for a test. No shift at a vacancy or a hydride was checked.", "series": "XPS shifts: oxygen vacancies in amorphous In–Ga–Zn oxide (In:Ga:Zn = 2:1:2)", "cell": {"name": "cell 6, site 87", "atoms_with_no_defect": "In28 Ga14 Zn28 O91", "side_Å": 12.82, "film's_density_g/cm³": 6.03}, "charge": "+2", "metals_about_the_vacant_site_in_the_perfect_film": "In3", "atoms_within_4_Å_of_the_defect_or_described_below,_by_their_numbers_in_this_cell,_xyz_in_Å": "the vacant site: 0.00 0.00 0.00; O 138: 1.18 -0.37 1.89; In 12: -0.13 1.57 -1.71; In 14: 2.30 -0.45 0.21; In 9: -0.51 0.69 2.33; O 93: 1.87 1.39 -0.88; O 128: -0.30 -0.28 -2.69; O 145: 1.77 -2.02 -1.16; O 105: -3.12 -0.40 -0.13; Zn 43: -2.32 -1.96 0.90; O 74: -1.83 -0.94 2.47; O 76: 0.71 2.57 1.91; O 124: -2.03 1.97 1.71; O 114: -0.84 -3.19 0.51; O 131: -2.28 1.54 -1.93; In 21: -0.20 -3.06 -1.42; O 156: -0.25 3.34 -0.60; Zn 46: 1.58 3.09 0.18; In 17: -3.26 1.76 -0.03; In 26: -2.84 -0.58 -2.30; Zn 69: 1.62 -1.48 -3.10; O 113: -2.17 -2.59 -2.06", "about_this_form": ["The film doesn't go back once this defect is undone, so its changes include a lasting rearrangement."], "atoms": [{"line": "O 1s of atom 76", "is": "the most changed O within 4 Å", "neighbours_(and_how_many_O_each_metal_has)": "Ga at 1.82 Å (4 O), Zn at 2.01 Å (4 O), In at 2.28 Å (5 O), In at 2.46 Å (6 O)", "from_the_defect_Å": 3.28, "in_the_perfect_film": "Ga at 1.85 Å (5 O), Zn at 1.97 Å (4 O), In at 2.20 Å (6 O), In at 2.58 Å (6 O)", "moved_from_there_Å": 0.33, "initial-state_shift_in_r²SCAN_eV": 0.34, "of_which_the_change_from_the_perfect_film_eV": 0.81, "shift_with_the_hole_eV": {"r²SCAN": 0.37, "LAK": 0.39, "HSE06": 0.38}}, {"line": "In 3d of atom 12", "is": "the most changed metal within 4 Å", "neighbours": "O at 2.09, 2.10, 2.14, 2.16 and 2.18 Å; nearest metal Zn at 2.96 Å", "from_the_defect_Å": 2.33, "in_the_perfect_film": "O at 2.12, 2.13, 2.16, 2.18, 2.19 and 2.35 Å; nearest metal Zn at 2.92 Å", "moved_from_there_Å": 0.22, "initial-state_shift_in_r²SCAN_eV": 0.37, "of_which_the_change_from_the_perfect_film_eV": 0.68, "shift_with_the_hole_eV": {"r²SCAN": 0.32, "LAK": 0.31, "HSE06": 0.34}}], "other_atoms_within_4_Å": {"columns": "the atom (and its neighbours), its distance from the defect in Å, its initial-state shift in r²SCAN, and the change in that from the perfect film, in eV", "rows": ["O 138 (In2Zn, was In2GaZn) 2.26 0.09 0.32", "In 14 (5 O, was 6 O) 2.35 0.58 0.30", "In 9 (5 O, was 6 O) 2.48 -0.05 0.49", "O 93 (In3Zn) 2.49 1.00 0.59", "O 128 (In3Zn, was In2Zn) 2.72 -0.08 0.22", "O 145 (In3Zn) 2.93 0.84 0.41", "O 105 (In2Zn2) 3.15 0.17 0.28", "Zn 43 (4 O, was 5 O) 3.17 0.03 0.29", "O 74 (InGaZn) 3.22 -0.29 0.24", "O 124 (In3Zn) 3.31 0.48 0.44", "O 114 (In2Zn) 3.34 -0.15 0.32", "O 131 (In4) 3.37 0.52 0.07", "In 21 (5 O) 3.38 -0.17 0.07", "O 156 (In3Zn) 3.40 0.02 0.36", "Zn 46 (4 O) 3.48 0.41 0.24", "In 17 (5 O) 3.71 0.42 0.29", "In 26 (6 O, was 5 O) 3.71 0.04 0.01", "Zn 69 (5 O, was 4 O) 3.80 -0.06 -0.11", "O 113 (In3, was In3Zn) 3.95 -0.19 0.07"]}, "initial-state_shifts_in_r²SCAN_of_the_cell's_90_O": {"mean_change_from_the_perfect_film_of_the_12_within_4_Å_eV": 0.35, "greatest_eV": {"here": 1.0, "at_the_same_sites_in_the_perfect_film": 0.73}, "number_over_+0.8_eV": {"here": 2, "at_the_same_sites_in_the_perfect_film": 0}}, "rough_addition_to_the_shifts_beside_the_defect_if_it_were_alone,_with_no_background_or_free_carriers,_as_a_point_charge_in_the_film's_calculated_static_permittivity_eV": 0.4, "mean_seconds_for_one_hole_on_16_vCPUs,_with_the_last_two_starting_from_r²SCAN's_orbitals": {"the start in PBEsol": 206, "r²SCAN": 348, "LAK": 404, "HSE06": 2148}, "run_times": ["r²SCAN ground state, with core levels and field gradients, in VASP, 2 runs (160 to 161 atoms): 481 to 663 s each on 16 vCPUs (AMD EPYC, Intel Xeon).", "single points with a core hole in r²SCAN, then LAK, then HSE06, in VASP, 2 runs (160 atoms): 3,052 to 3,163 s each on 16 vCPUs (AMD EPYC, Intel Xeon).", "LAK ground state, with core levels and field gradients, in VASP (160 atoms): 690 s on 16 vCPUs (Intel Xeon).", "HSE06 ground state, with core levels and field gradients, in VASP (160 atoms): 2,799 s on 16 vCPUs (Intel Xeon)."]}